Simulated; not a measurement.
{"formula": "Ni14IrSn", "space_group": "Amm2", "property": "magnetic ground state among collinear orders", "method": {"name": "r²SCAN", "program": "dft", "known_error": "On metals of V to Ni other than oxides and halides in our tests, it told rightly whether a magnet has a net moment or is an antiferromagnet in 82 of 96, made strong magnets' net moments 14% too large on average, and gave moments to 13 of 22 that have no magnetic order. Its competing phases and elements may have used any of our builds. Put on one zero, their energies agreed within 0.13 meV per atom in nine of ten, but about one magnetic run in fifty ended in another state."}, "notes": ["The moments are spins alone, and a site's is that within a sphere whose radius is about 0.4 of its atom's shortest bond.", "A label such as Ni1 counts that element's sites, in the structure's order.", "The values with spin–orbit coupling rest on a further run, with no atom moved and the spins started along c. All the others leave it out.", "Moments that are too large can reverse the polarisation's sign, as they do in iron.", "In our tests r²SCAN made most magnetic metals' net moments too large, a few by over half. A weak moment can be several times too large, and even a large one may not be real."], "caution": "Some of these results are doubtful; see the notes after them.", "structure": {"cell": {"a": 8.213, "b": 5.095, "c": 8.756}, "sites": [["Ni", "2a", 0, 0, 0.0016], ["Ni", "2a", 0, 0, 0.5], ["Ni", "4c", 0.2391, 0, 0.6652], ["Ni", "4c", 0.2453, 0, 0.1667], ["Ni", "4d", 0, 0.2481, 0.2493], ["Ni", "4e", 0.5, 0.2499, 0.0849], ["Ni", "8f", 0.2383, 0.2475, 0.4195], ["Ir", "2b", 0.5, 0, 0.3345], ["Sn", "2b", 0.5, 0, 0.8347]], "relaxed_in": "r²SCAN", "starting_structure": "a calculated one from the Alexandria database"}, "values": {"magnetic_order": "ferromagnetic", "kind_of_order_is_decided_in_this_method": true, "net_moment_μB_per_formula_unit": 9.84, "magnetisation_T": 0.63, "site_moments_μB": {"Ni1": 0.74, "Ni2": 0.84, "Ni3": 0.76, "Ni4": 0.83, "Ni5": 0.83, "Ni6": 0.5, "Ni7": 0.75, "Ir": 0.37}, "spin_polarisation_at_fermi_level_percent": -68, "with_spin_orbit": {"sizes_of_spin_moments_μB": {"Ni": {"from": 0.49, "to": 0.84}, "Ir": 0.35}, "net_spin_moment_μB_per_formula_unit": 9.8}, "without_it_on_the_same_k_points": {"sizes_of_spin_moments_μB": {"Ni": {"from": 0.5, "to": 0.84}, "Ir": 0.36}, "net_spin_moment_μB_per_formula_unit": 9.89}, "list_of_orders": [{"order": "parallel spins", "energy_meV_per_magnetic_atom": 0}, {"order": "spins opposed in none of the Ni2–Ni7 pairs at 2.43 Å, none of the Ni2–Ni3 pairs at 2.44 Å, none of the Ni1–Ni7 pairs at 2.45 Å, none of the Ni5–Ni7 pairs at 2.46 Å and all of the Ni4–Ni4 pairs at 4.18 Å (0.8 μB on only 6/7 of the Ni and no moment on Ir)", "energy_meV_per_magnetic_atom": 10.3}, {"order": "spins opposed in none of the Ni2–Ni7 pairs at 2.43 Å, none of the Ni2–Ni3 pairs at 2.44 Å, none of the Ni1–Ni7 pairs at 2.45 Å, all of the Ni5–Ni7 pairs at 2.46 Å and none of the Ni4–Ni4 pairs at 4.18 Å (0.1 μB on Ir)", "energy_meV_per_magnetic_atom": 45}, {"order": "spins opposed in all of the Ni2–Ni7 pairs at 2.43 Å, all of the Ni1–Ni7 pairs at 2.45 Å, all of the Ni5–Ni7 pairs at 2.46 Å and none of the Ni4–Ni4 pairs at 4.18 Å (0.3 to 0.8 μB on only 6/7 of the Ni and 0.3 μB on Ir)", "energy_meV_per_magnetic_atom": 63}]}, "ground_state": {"method": "r²SCAN", "program": "dft", "energy_above_hull_meV_per_atom": 81}, "notes_on_the_results": {"notes": ["By their coarse meshes of k-points, the list's energies can be several meV off.", "The polarisation is averaged over about 0.1 eV, and is negative since it favours the minority spin.", "This is the lowest state found from 55 collinear starts. The list's distances and energies, per Ni, are from rougher runs with fewer k-points, on the structure relaxed from parallel spins. With the two compared states relaxed and with the full k-points, the best other state lies 10.6 meV per Ni higher. The list leaves out further states, from +50 up."]}}